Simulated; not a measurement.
{"formula": "CaFe2Si4O12", "space_group": "C2", "property": "band gap", "method": {"name": "HSE06, without phonons or spin–orbit coupling", "program": "dft", "known_error": "In our tests on 44 magnetic insulators of 3d metals, HSE06 missed the measured gap, mostly an edge of absorption, by 0.7 eV on average, and was usually too wide."}, "notes": ["Whether the gap is direct is judged in the zone of the magnetic cell, which is twice as large as the crystal's primitive cell and folds its bands.", "Excitations within a partly filled d shell can absorb light far below this gap.", "The remaining notes are on the crystal's structure and ground state.", "r²SCAN+U can choose the wrong magnetic order, or give one to a crystal that really has none."], "structure": {"cell": {"a": 9.658, "b": 8.837, "c": 5.289, "beta": 107.18}, "sites": [["Ca", "2a", 0, -0.001, 0], ["Fe", "2a", 0, 0.5827, 0], ["Fe", "2b", 0, 0.7873, 0.5], ["Si", "4c", 0.2086, 0.2862, 0.0128], ["Si", "4c", 0.2093, 0.1079, 0.5212], ["O", "4c", 0.1142, 0.7794, 0.8913], ["O", "4c", 0.1155, 0.6247, 0.3808], ["O", "4c", 0.1357, 0.9442, 0.4399], ["O", "4c", 0.1453, 0.1783, 0.7508], ["O", "4c", 0.149, 0.4541, 0.9584], ["O", "4c", 0.1499, 0.2014, 0.2384]], "relaxed_in": "r²SCAN+U (U = 2.5 eV on Fe)", "starting_structure": "a calculated one from the Materials Project"}, "values": {"band_gap_eV": 4.09, "gap_type": "indirect, but nearly direct", "least_direct_gap_eV": 4.1, "sizes_of_the_largest_moments_within_atomic_spheres_μB": {"Fe": 4.09, "O": 0.12}}, "ground_state": {"method": "r²SCAN+U", "program": "dft", "energy_above_hull_meV_per_atom": 21, "band_gap_eV": 2.99, "magnetic_order": "antiferromagnetic"}, "run_times": {"this_property": ["HSE06 single point with band energies (38 atoms, 20 k-points, bands at 8 k-points, spin-polarised): 1.8 min on 16 vCPUs (AMD EPYC)."]}}